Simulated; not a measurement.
{"formula": "TiNi2Pd3", "space_group": "Cmmm", "property": "orbital make-up of the electronic states", "method": {"name": "r²SCAN, with Löwdin's projections of the states", "program": "our DFT code", "known_error": "In our tests on 61 crystals, our DFT code and VASP agreed within 0.05 eV on a centre and 1 point on a share nine times in ten, but another choice of orbitals often changes a share by 10 to 60% of itself, and typically moves a centre by 0.1 eV, or by 0.3 for an early metal's d and 0.7 for a metal's p."}, "notes": ["Our DFT code projects the states on free atoms' orbitals, made orthogonal by Löwdin's method, and our own script averages over energy, so counts and shares are approximate.", "A shell's centre is the mean energy of the middle 80% of its filled states, over all its element's atoms, and its marks are the means around their 10% and 90% points. Its count includes its share of the bonds, so a formally empty shell has one too.", "Energies are from the Fermi level, and states are counted down to −12 eV, or −17 for Ti 3d. A shell may have gaps between its marks, so its centre is a mean and needn't be a level. Weight in a distant band can pull a mark far out, and the centre too.", "Densities of states are of both spins, and are converged to about 5%, except beside narrow peaks and in dips. Those at the Fermi level are averaged over about 0.1 eV, so beside a steep edge they take in its tail.", "The rest of the states lies in shells that aren't named, such as most elements' outer s, or in no orbital, as between the atoms. Most metals' empty p shells aren't projected on, so their neighbours' counts and shares take in part of that weight.", "The remaining notes are on the crystal's structure and ground state.", "r²SCAN can give a metal moments that are too large, or that the real one lacks, and can choose the wrong order."], "caution": "The crystal's structure or ground state is in some doubt; see the notes after the results.", "structure": {"cell": {"a": 3.839, "b": 11.417, "c": 3.682}, "sites": [["Ti", "2a", 0, 0, 0], ["Ni", "4i", 0, 0.3368, 0], ["Pd", "2c", 0.5, 0, 0.5], ["Pd", "4j", 0, 0.1687, 0.5]], "relaxed_in": "r²SCAN", "starting_structure": "a calculated one from the Alexandria database"}, "values": {"filled_shells": {"Ti 3d": {"electrons_per_atom": 2.7, "centre_eV": -2.78, "lower_mark_eV": -5.2, "upper_mark_eV": -0.7}, "Ni 3d": {"electrons_per_atom": 8.8, "centre_eV": -1.62, "lower_mark_eV": -3.7, "upper_mark_eV": -0.6}, "Pd 4d": {"electrons_per_atom": 9.3, "centre_eV": -3.6, "lower_mark_eV": -5.3, "upper_mark_eV": -1.3}}, "states_at_the_fermi_level_per_eV_per_atom": 0.79, "mean_states_per_eV_per_atom_in_ranges_from_the_fermi_level": {"−1.5 to 0 eV": 1.49, "−0.3 to 0 eV": 0.73, "0 to 0.3 eV": 0.8, "0 to 1.5 eV": 0.9}, "shares_at_the_fermi_level_percent": {"Ni 3d": 51, "Pd 4d": 23, "Ti 3d": 13, "the rest": 13}, "states_at_the_fermi_level_per_eV_per_atom_of_its_element": {"Ti 3d": 0.61, "Ni 3d": 1.21, "Pd 4d": 0.36}}, "ground_state": {"method": "r²SCAN", "program": "our DFT code", "energy_above_hull_meV_per_atom": 95, "magnetic_order": "ferromagnetic", "kind_of_order_is_decided_in_this_method": false}, "notes_on_the_results": {"notes": ["Within 1.5 eV of the Fermi level the density of states, per eV and atom and averaged over about 0.1 eV, is highest (2.05) at −1.10 eV. Within 1.5 eV of the Fermi level it is lowest (0.40) at +0.60 eV.", "The remaining notes are on the crystal's structure and ground state.", "The magnetic order is undecided, since the lowest states are too close to rank with confidence."]}, "run_times": {"this_property": ["Our DFT code, r²SCAN single point with density of states (6 atoms, 10×10×10 k-mesh, 18×18×18 k-mesh for the density of states, spin-polarised): 52 s on 16 vCPUs (AMD EPYC)."]}}